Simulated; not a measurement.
{"formula": "TlBa2BiS5", "space_group": "Cmc2_1", "property": "electric field gradients and quadrupole couplings", "method": {"name": "r²SCAN+rVV10", "program": "dft", "known_error": "In our tests on 74 crystals, 83 quadrupole couplings of various elements lay typically 10% from the measured ones, and within 25% four times in five, though small ones can be far off."}, "notes": ["The gradients are for atoms at rest. Vzz is the tensor's principal value of largest size. A coupling is the size of eQVzz/h, for the isotope's tabulated quadrupole moment Q (Stone, IAEA, INDC(NDS)-0833, 2021, and for Bi arXiv:2503.19488). A site's number counts its element's sites in the structure's order. The gradients are calculated with harder PAW data than usual, which can change the gradients at elements other than Bi by about a tenth.", "Spin–orbit coupling is left out, which can move the gradients at and beside Tl and Bi. In our tests it moved some heavy elements' by next to nothing, and Bi's in Bi₂Se₃ by over half.", "The remaining notes are on the crystal's structure and ground state.", "Without spin–orbit coupling, a narrow gap in r²SCAN+rVV10 of a compound of Sb, Te, Hg or Tl can be too wide as well as too narrow."], "caution": "Some of these results are doubtful; see the notes after them.", "values": {"sites": {"Tl": {"Vzz_1e21_V_per_m2": 26.2, "asymmetry": 0.66}, "Ba1": {"Vzz_1e21_V_per_m2": -3.45, "asymmetry": 0.99, "isotope": "137Ba", "quadrupole_coupling_size_MHz": 19.7, "highest_NQR_line_MHz": 11.3}, "Ba2": {"Vzz_1e21_V_per_m2": -7.07, "asymmetry": 0.08, "isotope": "137Ba", "quadrupole_coupling_size_MHz": 40.3, "highest_NQR_line_MHz": 20.2}, "Bi": {"Vzz_1e21_V_per_m2": -23.2, "asymmetry": 0.09, "Vzz_axis": "along b (towards a neighbouring S)", "isotope": "209Bi", "quadrupole_coupling_size_MHz": 237, "highest_NQR_line_MHz": 39.5}, "S1": {"Vzz_1e21_V_per_m2": 15.2, "asymmetry": 0.0, "isotope": "33S", "quadrupole_coupling_size_MHz": 25.5, "highest_NQR_line_MHz": 12.8}, "S2": {"Vzz_1e21_V_per_m2": 10.2, "asymmetry": 0.18, "isotope": "33S", "quadrupole_coupling_size_MHz": 17.2, "highest_NQR_line_MHz": 8.64}, "S3": {"Vzz_1e21_V_per_m2": 3.94, "asymmetry": 0.23, "isotope": "33S", "quadrupole_coupling_size_MHz": 6.62, "highest_NQR_line_MHz": 3.34}, "S4": {"Vzz_1e21_V_per_m2": -8.22, "asymmetry": 0.54, "isotope": "33S", "quadrupole_coupling_size_MHz": 13.8, "highest_NQR_line_MHz": 7.22}, "S5": {"Vzz_1e21_V_per_m2": -12.0, "asymmetry": 0.86, "isotope": "33S", "quadrupole_coupling_size_MHz": 20.1, "highest_NQR_line_MHz": 11.2}}}, "structure": {"cell": {"a": 4.199, "b": 18.336, "c": 12.783}, "sites": [["Tl", "4a", 0, 0.0519, 0], ["Ba", "4a", 0, 0.3679, 0.1375], ["Ba", "4a", 0, 0.3857, 0.7599], ["Bi", "4a", 0, 0.283, 0.428], ["S", "4a", 0, 0.0056, 0.6756], ["S", "4a", 0, 0.1422, 0.4463], ["S", "4a", 0, 0.1871, 0.0819], ["S", "4a", 0, 0.2147, 0.7848], ["S", "4a", 0, 0.4549, 0.3861]], "relaxed_in": "r²SCAN+rVV10", "starting_structure": "a calculated one from the Alexandria database"}, "ground_state": {"method": "r²SCAN+rVV10", "program": "dft", "energy_above_hull_meV_per_atom": 0, "magnetic_order": "none"}, "notes_on_the_results": {"notes": ["Among the atoms of Bi, Vzz lies along 2 different directions.", "By Löwdin's projections, Bi's p orbital along the axis of Vzz holds 0.73 electrons, and the two across it 0.70 each on average. These counts move charge from anions to cations, so they compare only between sites with like neighbours, and to about 0.03 electron. In our tests an imbalance of under 0.2 electron followed the gradient poorly.", "Where the asymmetry is near 1, Vzz's sign and axis say little."]}, "run_times": {"this_property": ["r²SCAN+rVV10 single point with electric field gradients (18 atoms, 80 k-points, 800 eV cutoff): 69 s on 16 vCPUs (Intel Xeon).", "r²SCAN+rVV10 single point (18 atoms, 80 k-points): 25 s on 16 vCPUs (Intel Xeon).", "Together these used 25 vCPU-minutes."]}}